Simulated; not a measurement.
{"formula": "Mg3V4(PO4)6", "space_group": "P-1", "property": "infrared spectrum", "method": {"name": "r²SCAN+U (U = 1 eV on V), from the harmonic vibrations at Γ and the Born charges, with those charges from Berry phases, and with the electronic permittivity in HSE06", "program": "dft", "known_error": "In our tests of r²SCAN on 200 measured infrared and Raman lines of 41 crystals, half of the frequencies were within 1.6% and nine in ten within 7%, soft ones worst, but no intensity was compared with a measurement; none of those tests was on a magnet."}, "notes": ["In our tests HSE06's electronic permittivity was 5% below the measured one in MnO, and 7 to 25% below PBEsol+U's in four oxides.", "By symmetry, the optical modes are 54Ag, seen in Raman spectra alone; and 54Au, seen in infrared spectra alone.", "Only a few kinds of bond are examined in naming a mode's motion, so it may also stretch others.", "The lines are at their harmonic, transverse frequencies. Stability away from Γ wasn't calculated. Intensities are areas, averaged over directions and for a mole of the formula as it's written. A relative one has the largest as 100, and is null where symmetry forbids the line. Only the main shares of the kinetic energy are given.", "The remaining notes are on the crystal's structure and ground state.", "In our tests on oxides, the gap in r²SCAN with a U missed measured ones by 0.5 eV on average, and was about as often too wide as too narrow.", "r²SCAN+U can choose the wrong magnetic order, or give one to a crystal that really has none."], "caution": "Some of these results are doubtful; see the notes after them.", "values": {"infrared_active_lines": 54, "strongest_line_cm-1": 1154, "its_intensity_km_per_mol": 3630, "total_intensity_km_per_mol": 34440, "highest_polar_longitudinal_frequency_cm-1": 1267, "lines": [{"frequency_cm-1": 123, "symmetry": "Ag", "relative_intensity": null, "raman_active": true, "kinetic_energy": "O 63%, P 17%"}, {"frequency_cm-1": 127, "symmetry": "Ag", "relative_intensity": null, "raman_active": true, "kinetic_energy": "O 53%, V 26%, P 15%"}, {"frequency_cm-1": 131, "symmetry": "Ag", "relative_intensity": null, "raman_active": true, "kinetic_energy": "O 62%, V 16%"}, {"frequency_cm-1": 133, "symmetry": "Au", "relative_intensity": 0, "raman_active": false, "kinetic_energy": "O 65%, V 26%"}, {"frequency_cm-1": 146, "symmetry": "Au", "relative_intensity": 1, "raman_active": false, "kinetic_energy": "O 54%, Mg 18%, V 16%"}, {"frequency_cm-1": 149, "symmetry": "Ag", "relative_intensity": null, "raman_active": true, "kinetic_energy": "O 57%, V 21%"}, {"frequency_cm-1": 157, "symmetry": "Ag", "relative_intensity": null, "raman_active": true, "kinetic_energy": "O 65%, V 17%"}, {"frequency_cm-1": 159, "symmetry": "Au", "relative_intensity": 2, "raman_active": false, "kinetic_energy": "O 75%"}, {"frequency_cm-1": 171, "symmetry": "Au", "relative_intensity": 2, "raman_active": false, "kinetic_energy": "O 51%, Mg 20%"}, {"frequency_cm-1": 176, "symmetry": "Ag", "relative_intensity": null, "raman_active": true, "kinetic_energy": "O 63%, P 16%"}, {"frequency_cm-1": 182, "symmetry": "Ag", "relative_intensity": null, "raman_active": true, "kinetic_energy": "O 72%, P 16%"}, {"frequency_cm-1": 185, "symmetry": "Au", "relative_intensity": 2, "raman_active": false, "kinetic_energy": "Mg 42%, O 38%"}, {"frequency_cm-1": 187, "symmetry": "Au", "relative_intensity": 2, "raman_active": false, "kinetic_energy": "O 44%, Mg 36%"}, {"frequency_cm-1": 202, "symmetry": "Ag", "relative_intensity": null, "raman_active": true, "kinetic_energy": "O 70%"}, {"frequency_cm-1": 203, "symmetry": "Au", "relative_intensity": 3, "raman_active": false, "kinetic_energy": "O 63%, V 23%"}, {"frequency_cm-1": 210, "symmetry": "Au", "relative_intensity": 3, "raman_active": false, "kinetic_energy": "O 50%, Mg 33%"}, {"frequency_cm-1": 214, "symmetry": "Au", "relative_intensity": 6, "raman_active": false, "kinetic_energy": "O 43%, Mg 24%, V 17%"}, {"frequency_cm-1": 216, "symmetry": "Ag", "relative_intensity": null, "raman_active": true, "kinetic_energy": "O 66%, P 16%"}, {"frequency_cm-1": 218, "symmetry": "Ag", "relative_intensity": null, "raman_active": true, "kinetic_energy": "O 50%, V 32%"}, {"frequency_cm-1": 223, "symmetry": "Ag", "relative_intensity": null, "raman_active": true, "kinetic_energy": "O 48%, V 34%"}, {"frequency_cm-1": 224, "symmetry": "Au", "relative_intensity": 0, "raman_active": false, "kinetic_energy": "O 69%, P 16%"}, {"frequency_cm-1": 230, "symmetry": "Ag", "relative_intensity": null, "raman_active": true, "kinetic_energy": "O 75%, P 20%", "motion": "shifts PO₄ groups"}, {"frequency_cm-1": 232, "symmetry": "Au", "relative_intensity": 1, "raman_active": false, "kinetic_energy": "O 54%, P 21%", "motion": "shifts PO₄ groups"}, {"frequency_cm-1": 239, "symmetry": "Au", "relative_intensity": 2, "raman_active": false, "kinetic_energy": "O 63%, Mg 22%"}, {"frequency_cm-1": 241, "symmetry": "Ag", "relative_intensity": null, "raman_active": true, "kinetic_energy": "O 46%, V 35%"}, {"frequency_cm-1": 249, "symmetry": "Au", "relative_intensity": 3, "raman_active": false, "kinetic_energy": "O 60%, Mg 25%"}, {"frequency_cm-1": 251, "symmetry": "Ag", "relative_intensity": null, "raman_active": true, "kinetic_energy": "O 47%, V 27%, P 19%"}, {"frequency_cm-1": 264, "symmetry": "Au", "relative_intensity": 11, "raman_active": false, "kinetic_energy": "O 78%, V 16%", "motion": "turns PO₄ groups"}, {"frequency_cm-1": 267, "symmetry": "Ag", "relative_intensity": null, "raman_active": true, "kinetic_energy": "O 71%"}, {"frequency_cm-1": 273, "symmetry": "Ag", "relative_intensity": null, "raman_active": true, "kinetic_energy": "O 59%, V 26%"}, {"frequency_cm-1": 283, "symmetry": "Au", "relative_intensity": 5, "raman_active": false, "kinetic_energy": "O 41%, Mg 27%, V 19%"}, {"frequency_cm-1": 286, "symmetry": "Ag", "relative_intensity": null, "raman_active": true, "kinetic_energy": "O 47%, V 41%"}, {"frequency_cm-1": 287, "symmetry": "Au", "relative_intensity": 12, "raman_active": false, "kinetic_energy": "O 63%, V 30%"}, {"frequency_cm-1": 296, "symmetry": "Au", "relative_intensity": 9, "raman_active": false, "kinetic_energy": "O 65%, V 22%"}, {"frequency_cm-1": 297, "symmetry": "Ag", "relative_intensity": null, "raman_active": true, "kinetic_energy": "O 60%, Mg 28%"}, {"frequency_cm-1": 301, "symmetry": "Au", "relative_intensity": 2, "raman_active": false, "kinetic_energy": "O 52%, Mg 32%"}, {"frequency_cm-1": 302, "symmetry": "Ag", "relative_intensity": null, "raman_active": true, "kinetic_energy": "O 70%"}, {"frequency_cm-1": 322, "symmetry": "Au", "relative_intensity": 3, "raman_active": false, "kinetic_energy": "O 63%, Mg 20%"}, {"frequency_cm-1": 323, "symmetry": "Ag", "relative_intensity": null, "raman_active": true, "kinetic_energy": "O 72%"}, {"frequency_cm-1": 325, "symmetry": "Au", "relative_intensity": 11, "raman_active": false, "kinetic_energy": "O 46%, V 40%"}, {"frequency_cm-1": 350, "symmetry": "Ag", "relative_intensity": null, "raman_active": true, "kinetic_energy": "V 41%, O 34%, Mg 17%"}, {"frequency_cm-1": 354, "symmetry": "Au", "relative_intensity": 35, "raman_active": false, "kinetic_energy": "O 55%, V 27%, Mg 16%"}, {"frequency_cm-1": 359, "symmetry": "Au", "relative_intensity": 29, "raman_active": false, "kinetic_energy": "O 60%, V 19%, Mg 18%"}, {"frequency_cm-1": 362, "symmetry": "Ag", "relative_intensity": null, "raman_active": true, "kinetic_energy": "O 51%, V 22%, Mg 17%"}, {"frequency_cm-1": 366, "symmetry": "Ag", "relative_intensity": null, "raman_active": true, "kinetic_energy": "O 56%, Mg 22%, V 17%"}, {"frequency_cm-1": 373, "symmetry": "Au", "relative_intensity": 10, "raman_active": false, "kinetic_energy": "O 50%, V 26%, Mg 16%"}, {"frequency_cm-1": 374, "symmetry": "Ag", "relative_intensity": null, "raman_active": true, "kinetic_energy": "O 74%"}, {"frequency_cm-1": 382, "symmetry": "Au", "relative_intensity": 16, "raman_active": false, "kinetic_energy": "O 45%, Mg 41%", "motion": "stretches Mg–O"}, {"frequency_cm-1": 389, "symmetry": "Ag", "relative_intensity": null, "raman_active": true, "kinetic_energy": "O 59%, Mg 20%"}, {"frequency_cm-1": 392, "symmetry": "Au", "relative_intensity": 16, "raman_active": false, "kinetic_energy": "O 60%, V 20%, Mg 15%"}, {"frequency_cm-1": 395, "symmetry": "Ag", "relative_intensity": null, "raman_active": true, "kinetic_energy": "O 65%, V 17%"}, {"frequency_cm-1": 397, "symmetry": "Ag", "relative_intensity": null, "raman_active": true, "kinetic_energy": "O 65%, V 25%"}, {"frequency_cm-1": 405, "symmetry": "Au", "relative_intensity": 29, "raman_active": false, "kinetic_energy": "O 61%, Mg 19%, V 16%"}, {"frequency_cm-1": 416, "symmetry": "Au", "relative_intensity": 16, "raman_active": false, "kinetic_energy": "O 61%, Mg 24%"}, {"frequency_cm-1": 417, "symmetry": "Ag", "relative_intensity": null, "raman_active": true, "kinetic_energy": "O 61%, V 26%", "motion": "stretches V–O"}, {"frequency_cm-1": 430, "symmetry": "Ag", "relative_intensity": null, "raman_active": true, "kinetic_energy": "O 84%", "motion": "bends PO₄ groups"}, {"frequency_cm-1": 433, "symmetry": "Au", "relative_intensity": 12, "raman_active": false, "kinetic_energy": "O 63%, V 26%", "motion": "stretches V–O"}, {"frequency_cm-1": 442, "symmetry": "Au", "relative_intensity": 11, "raman_active": false, "kinetic_energy": "O 71%", "motion": "bends PO₄ groups"}, {"frequency_cm-1": 458, "symmetry": "Ag", "relative_intensity": null, "raman_active": true, "kinetic_energy": "O 89%", "motion": "bends PO₄ groups"}, {"frequency_cm-1": 462, "symmetry": "Au", "relative_intensity": 5, "raman_active": false, "kinetic_energy": "O 79%", "motion": "bends PO₄ groups"}, {"frequency_cm-1": 471, "symmetry": "Ag", "relative_intensity": null, "raman_active": true, "kinetic_energy": "O 87%", "motion": "bends PO₄ groups"}, {"frequency_cm-1": 478, "symmetry": "Au", "relative_intensity": 7, "raman_active": false, "kinetic_energy": "O 83%", "motion": "bends PO₄ groups"}, {"frequency_cm-1": 493, "symmetry": "Ag", "relative_intensity": null, "raman_active": true, "kinetic_energy": "O 91%", "motion": "bends PO₄ groups"}, {"frequency_cm-1": 494, "symmetry": "Au", "relative_intensity": 1, "raman_active": false, "kinetic_energy": "O 85%", "motion": "bends PO₄ groups"}, {"frequency_cm-1": 534, "symmetry": "Ag", "relative_intensity": null, "raman_active": true, "kinetic_energy": "O 90%", "motion": "bends PO₄ groups"}, {"frequency_cm-1": 549, "symmetry": "Au", "relative_intensity": 2, "raman_active": false, "kinetic_energy": "O 82%", "motion": "bends PO₄ groups"}, {"frequency_cm-1": 554, "symmetry": "Ag", "relative_intensity": null, "raman_active": true, "kinetic_energy": "O 61%, P 34%", "motion": "bends PO₄ groups"}, {"frequency_cm-1": 555, "symmetry": "Au", "relative_intensity": 9, "raman_active": false, "kinetic_energy": "O 67%, P 25%", "motion": "bends PO₄ groups"}, {"frequency_cm-1": 564, "symmetry": "Au", "relative_intensity": 7, "raman_active": false, "kinetic_energy": "O 64%, P 28%", "motion": "bends PO₄ groups"}, {"frequency_cm-1": 574, "symmetry": "Au", "relative_intensity": 7, "raman_active": false, "kinetic_energy": "O 65%, P 24%", "motion": "bends PO₄ groups"}, {"frequency_cm-1": 576, "symmetry": "Ag", "relative_intensity": null, "raman_active": true, "kinetic_energy": "O 71%, P 22%", "motion": "bends PO₄ groups"}, {"frequency_cm-1": 580, "symmetry": "Au", "relative_intensity": 1, "raman_active": false, "kinetic_energy": "O 68%, P 26%", "motion": "bends PO₄ groups"}, {"frequency_cm-1": 584, "symmetry": "Ag", "relative_intensity": null, "raman_active": true, "kinetic_energy": "O 68%, P 24%", "motion": "bends PO₄ groups"}, {"frequency_cm-1": 599, "symmetry": "Ag", "relative_intensity": null, "raman_active": true, "kinetic_energy": "O 67%, P 22%", "motion": "bends PO₄ groups"}, {"frequency_cm-1": 608, "symmetry": "Au", "relative_intensity": 26, "raman_active": false, "kinetic_energy": "O 79%, P 20%", "motion": "bends PO₄ groups"}, {"frequency_cm-1": 613, "symmetry": "Ag", "relative_intensity": null, "raman_active": true, "kinetic_energy": "O 76%, P 20%", "motion": "bends PO₄ groups"}, {"frequency_cm-1": 622, "symmetry": "Au", "relative_intensity": 13, "raman_active": false, "kinetic_energy": "O 71%, P 23%", "motion": "bends PO₄ groups"}, {"frequency_cm-1": 623, "symmetry": "Ag", "relative_intensity": null, "raman_active": true, "kinetic_energy": "O 72%, P 22%", "motion": "bends PO₄ groups"}, {"frequency_cm-1": 633, "symmetry": "Au", "relative_intensity": 1, "raman_active": false, "kinetic_energy": "O 72%, P 23%", "motion": "bends PO₄ groups"}, {"frequency_cm-1": 636, "symmetry": "Ag", "relative_intensity": null, "raman_active": true, "kinetic_energy": "O 74%, P 21%", "motion": "bends PO₄ groups"}, {"frequency_cm-1": 638, "symmetry": "Ag", "relative_intensity": null, "raman_active": true, "kinetic_energy": "O 77%, P 19%", "motion": "bends PO₄ groups"}, {"frequency_cm-1": 648, "symmetry": "Ag", "relative_intensity": null, "raman_active": true, "kinetic_energy": "O 68%, P 25%", "motion": "bends PO₄ groups"}, {"frequency_cm-1": 651, "symmetry": "Au", "relative_intensity": 6, "raman_active": false, "kinetic_energy": "O 76%, P 18%", "motion": "bends PO₄ groups"}, {"frequency_cm-1": 655, "symmetry": "Au", "relative_intensity": 2, "raman_active": false, "kinetic_energy": "O 68%, P 24%", "motion": "bends PO₄ groups"}, {"frequency_cm-1": 906, "symmetry": "Au", "relative_intensity": 93, "raman_active": false, "kinetic_energy": "O 64%, P 36%", "motion": "stretches P–O antisymmetrically"}, {"frequency_cm-1": 936, "symmetry": "Au", "relative_intensity": 77, "raman_active": false, "kinetic_energy": "O 75%, P 25%", "motion": "stretches P–O"}, {"frequency_cm-1": 940, "symmetry": "Ag", "relative_intensity": null, "raman_active": true, "kinetic_energy": "O 70%, P 30%", "motion": "stretches P–O antisymmetrically"}, {"frequency_cm-1": 943, "symmetry": "Au", "relative_intensity": 87, "raman_active": false, "kinetic_energy": "O 72%, P 27%", "motion": "stretches P–O"}, {"frequency_cm-1": 947, "symmetry": "Ag", "relative_intensity": null, "raman_active": true, "kinetic_energy": "O 66%, P 33%", "motion": "stretches P–O antisymmetrically"}, {"frequency_cm-1": 953, "symmetry": "Ag", "relative_intensity": null, "raman_active": true, "kinetic_energy": "O 67%, P 32%", "motion": "stretches P–O antisymmetrically"}, {"frequency_cm-1": 954, "symmetry": "Au", "relative_intensity": 26, "raman_active": false, "kinetic_energy": "O 69%, P 31%", "motion": "stretches P–O antisymmetrically"}, {"frequency_cm-1": 961, "symmetry": "Ag", "relative_intensity": null, "raman_active": true, "kinetic_energy": "O 75%, P 24%", "motion": "stretches P–O"}, {"frequency_cm-1": 978, "symmetry": "Ag", "relative_intensity": null, "raman_active": true, "kinetic_energy": "O 85%, P 15%", "motion": "stretches P–O"}, {"frequency_cm-1": 981, "symmetry": "Au", "relative_intensity": 57, "raman_active": false, "kinetic_energy": "O 75%, P 24%", "motion": "stretches P–O"}, {"frequency_cm-1": 1013, "symmetry": "Ag", "relative_intensity": null, "raman_active": true, "kinetic_energy": "O 69%, P 31%", "motion": "stretches P–O antisymmetrically"}, {"frequency_cm-1": 1014, "symmetry": "Au", "relative_intensity": 43, "raman_active": false, "kinetic_energy": "O 76%, P 24%", "motion": "stretches P–O"}, {"frequency_cm-1": 1020, "symmetry": "Au", "relative_intensity": 15, "raman_active": false, "kinetic_energy": "O 76%, P 24%", "motion": "stretches P–O"}, {"frequency_cm-1": 1022, "symmetry": "Ag", "relative_intensity": null, "raman_active": true, "kinetic_energy": "O 69%, P 30%", "motion": "stretches P–O antisymmetrically"}, {"frequency_cm-1": 1030, "symmetry": "Ag", "relative_intensity": null, "raman_active": true, "kinetic_energy": "O 76%, P 23%", "motion": "stretches P–O"}, {"frequency_cm-1": 1033, "symmetry": "Au", "relative_intensity": 9, "raman_active": false, "kinetic_energy": "O 73%, P 27%", "motion": "stretches P–O"}, {"frequency_cm-1": 1073, "symmetry": "Au", "relative_intensity": 19, "raman_active": false, "kinetic_energy": "O 69%, P 30%", "motion": "stretches P–O antisymmetrically"}, {"frequency_cm-1": 1075, "symmetry": "Ag", "relative_intensity": null, "raman_active": true, "kinetic_energy": "O 68%, P 31%", "motion": "stretches P–O antisymmetrically"}, {"frequency_cm-1": 1089, "symmetry": "Ag", "relative_intensity": null, "raman_active": true, "kinetic_energy": "O 69%, P 31%", "motion": "stretches P–O antisymmetrically"}, {"frequency_cm-1": 1101, "symmetry": "Au", "relative_intensity": 69, "raman_active": false, "kinetic_energy": "O 65%, P 35%", "motion": "stretches P–O antisymmetrically"}, {"frequency_cm-1": 1154, "symmetry": "Au", "relative_intensity": 100, "raman_active": false, "kinetic_energy": "O 65%, P 34%", "motion": "stretches P–O antisymmetrically"}, {"frequency_cm-1": 1171, "symmetry": "Ag", "relative_intensity": null, "raman_active": true, "kinetic_energy": "O 64%, P 35%", "motion": "stretches P–O antisymmetrically"}, {"frequency_cm-1": 1220, "symmetry": "Au", "relative_intensity": 13, "raman_active": false, "kinetic_energy": "O 62%, P 38%", "motion": "stretches P–O antisymmetrically"}, {"frequency_cm-1": 1233, "symmetry": "Ag", "relative_intensity": null, "raman_active": true, "kinetic_energy": "O 62%, P 38%", "motion": "stretches P–O antisymmetrically"}]}, "structure": {"cell": {"a": 6.347, "b": 7.905, "c": 9.33, "alpha": 105.43, "beta": 108.62, "gamma": 101.25}, "sites": [["Mg", "1a", 0, 0, 0], ["Mg", "2i", 0.2797, 0.8109, 0.2894], ["V", "2i", 0.0467, 0.7152, 0.5223], ["V", "2i", 0.3894, 0.4632, 0.1156], ["P", "2i", 0.0869, 0.5903, 0.8335], ["P", "2i", 0.2274, 0.1442, 0.7694], ["P", "2i", 0.3932, 0.2303, 0.3666], ["O", "2i", 0.0144, 0.1811, 0.66], ["O", "2i", 0.0623, 0.541, 0.654], ["O", "2i", 0.1036, 0.7849, 0.9139], ["O", "2i", 0.1238, 0.5427, 0.1636], ["O", "2i", 0.2131, 0.9441, 0.7078], ["O", "2i", 0.2286, 0.1998, 0.9427], ["O", "2i", 0.2438, 0.2797, 0.4609], ["O", "2i", 0.2683, 0.0377, 0.235], ["O", "2i", 0.3079, 0.5401, 0.9191], ["O", "2i", 0.3743, 0.7685, 0.5072], ["O", "2i", 0.4509, 0.3671, 0.2858], ["O", "2i", 0.4571, 0.2622, 0.771]], "relaxed_in": "r²SCAN+U (U = 1 eV on V)", "starting_structure": "a calculated one from the Materials Project"}, "ground_state": {"method": "r²SCAN+U", "program": "dft", "energy_above_hull_meV_per_atom": 0, "magnetic_order": "antiferromagnetic"}, "notes_on_the_results": {"notes": ["The second strongest line, at 906 cm⁻¹, is 93% as strong as the strongest, so a small error could make them change places.", "The Born charges, as means over directions and each element's atoms, are 2.26 for Mg, 3.66 for V, 4.03 for P and −1.90 for O. A line's dipole needn't follow from the mean Born charges, since their principal values run from 3.03 to 4.95 for P and from −4.02 to −0.94 for O."]}, "run_times": {"this_property": ["r²SCAN+U finite-difference Γ-point phonons with their ground state (74 atoms, 24 k-points, spin-polarised): 4.8 h on 16 vCPUs (Intel Xeon).", "r²SCAN+U single point with Berry-phase polarisation, 112 runs (74 atoms, 45 k-points, spin-polarised): 87 s to 7.9 min each on 16 vCPUs, summing to 8.4 h.", "HSE06 single point (74 atoms, 6 k-points, spin-polarised): 31 min on 16 vCPUs (AMD EPYC).", "HSE06 DFPT permittivity and Born charges with their ground state (74 atoms, 6 k-points, further k-points of its own for the field's response, spin-polarised): 31 min on 32 vCPUs (Intel Xeon).", "Together these used 235 vCPU-hours."]}}